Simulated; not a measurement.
{"formula": "Rb3Ag2NiCl9", "space_group": "P-3m1", "property": "altermagnetism and spin splitting", "method": {"name": "r²SCAN+U+rVV10 (U = 2.4 eV on Ni)", "program": "dft", "known_error": "Its classing of a given order agreed with a second analysis for all 137 antiferromagnets in our tests, so it is as sure as the calculated order and structure."}, "notes": ["The remaining notes are on the crystal's structure and ground state.", "r²SCAN+U+rVV10 can choose the wrong magnetic order, or give one to a crystal that really has none."], "caution": "The crystal's structure or ground state is in some doubt; see the notes after the results.", "structure": {"cell": {"a": 7.04, "c": 8.64}, "sites": [["Rb", "1a", 0, 0, 0], ["Rb", "2d", "1/3", "2/3", 0.3371], ["Ag", "2d", "1/3", "2/3", 0.8283], ["Ni", "1b", 0, 0, 0.5], ["Cl", "3e", 0.5, 0, 0], ["Cl", "6i", 0.1598, 0.8402, 0.66]], "relaxed_in": "r²SCAN+U+rVV10 (U = 2.4 eV on Ni)", "starting_structure": "a calculated one from the Alexandria database"}, "values": {"is_altermagnet": false, "largest_spin_moment_within_a_sphere_μB": 1.57}, "ground_state": {"method": "r²SCAN+U+rVV10", "program": "dft", "energy_above_hull_meV_per_atom": 32, "magnetic_order": "antiferromagnetic"}, "notes_on_the_results": {"notes": ["In the calculated order, spins are parallel out to 7.04 Å, and opposed in all of the Ni–Ni pairs at 8.64 Å and in all at 11.14 Å. The real crystal's pattern can be another.", "It isn't an altermagnet, since a translation takes one spin's atoms to the other's, which makes the two spins' bands the same at every k-point. None of the orders that were searched is one.", "The remaining notes are on the crystal's structure and ground state.", "The ground state's Fermi level lies about 0.5 eV below a gap of about 1.6 eV, with 4 holes between them for every 30 atoms.", "The crystal comes out as a metal with its U, which suits insulators: a U favours moments, and an order of charges or orbitals that would open a gap can be missed."]}}